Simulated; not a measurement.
{"formula": "C8H4F4N2O4", "space_group": "C2/c", "property": "band gap", "method": {"name": "HSE06, without phonons or spin–orbit coupling, but for the values that name the coupling", "program": "dft", "known_error": ""}, "notes": ["Coordinates of k are in the reciprocal axes of the conventional cell."], "structure": {"cell": {"a": 17.554, "b": 6.97, "c": 8.366, "beta": 118.35}, "sites": [["C", "8f", 0.0117, 0.1846, 0.4599], ["C", "8f", 0.0703, 0.1315, 0.0699], ["C", "8f", 0.0799, 0.0562, 0.5267], ["C", "8f", 0.1444, 0.267, 0.1426], ["H", "8f", 0.1348, 0.3905, 0.2112], ["H", "8f", 0.2054, 0.1977, 0.234], ["O", "8f", 0.1092, 0.3157, 0.8354], ["O", "8f", 0.2223, 0.4582, 0.0427], ["N", "8f", 0.1594, 0.3534, 0.9931], ["F", "8f", 0.027, 0.3638, 0.4265], ["F", "8f", 0.1565, 0.1164, 0.5491]], "relaxed_in": "r²SCAN+rVV10", "starting_structure": "a measured one from the Crystallography Open Database"}, "values": {"band_gap_eV": 3.94, "gap_type": "indirect, but nearly direct", "valence_top_at": "zone-boundary point k = (0.5, 0.5, 0)", "conduction_bottom_at": "zone-boundary point k = (1, 0, 0)", "least_direct_gap_eV": 3.97, "least_direct_gap_at": "zone-boundary point k = (1, 0, 0)", "band_gap_with_spin_orbit_eV": 3.94}, "ground_state": {"method": "r²SCAN+rVV10", "program": "dft", "energy_above_hull_meV_per_atom": 535, "band_gap_eV": 2.78, "magnetic_order": "none"}, "notes_on_the_results": {"notes": ["Spin–orbit coupling doesn't change the gap in r²SCAN on this structure, and so is taken not to change HSE06's.", "The remaining notes are on the crystal's structure and ground state.", "Its volume ends 7% smaller than in the measured structure from which it began. The calculation leaves out thermal and zero-point expansion."]}, "run_times": {"this_property": ["HSE06 single point with band energies (44 atoms, 30 k-points, bands at 4 k-points): 35 s on 16 vCPUs (AMD EPYC).", "r²SCAN single point (44 atoms, 24 k-points): 13 s on 4 vCPUs (AMD EPYC).", "r²SCAN single point (44 atoms, 96 k-points): 13 s on 16 vCPUs (AMD EPYC).", "r²SCAN single point with band energies, 2 runs (44 atoms, 24 k-points): 9 s (bands at 28 k-points) and 17 s (bands at 65 k-points) on 16 vCPUs (AMD EPYC).", "r²SCAN+SOC single point with band energies (44 atoms, 24 k-points, with a search for the band edges over many further k-points): 25 s on 16 vCPUs (AMD EPYC).", "Together these used 27 vCPU-minutes.", "Of these, the runs added for a study of the band edges with spin–orbit coupling (methods run: r²SCAN, r²SCAN+SOC) used 18 vCPU-minutes.", "A calculation may also rest on runs that weren't added for it."]}}